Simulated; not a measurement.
{"formula": "K2MgZr2Se6", "space_group": "C2/m", "property": "band gap", "method": {"name": "HSE06, without phonons or spin–orbit coupling, but for the values that name the coupling", "program": "dft", "known_error": "In our tests on 150 semiconductors to which it gave 1 to 4 eV, HSE06 missed the measured gap by 0.3 eV on average, and was up to about 1 eV too narrow in ionic ones."}, "notes": ["The change that spin–orbit coupling makes to the gap is from HSE06 made self-consistent with it.", "In our tests on 16 gaps under 4 eV, HSE06 with the coupling was 0.2 eV narrower than measured on average, and it can be 1 eV narrower in an ionic crystal.", "Coordinates of k are in the reciprocal axes of the conventional cell."], "values": {"band_gap_eV": 1.86, "gap_type": "indirect", "valence_top_at": "Γ", "conduction_bottom_at": "zone-boundary point k = (0, 1, 0)", "least_direct_gap_eV": 2.4, "least_direct_gap_at": "zone-boundary point k = (0.5, 0.5, −0.5)", "band_gap_with_spin_orbit_eV": 1.7, "least_direct_gap_with_spin_orbit_eV": 2.25}, "structure": {"cell": {"a": 6.744, "b": 11.696, "c": 8.02, "beta": 106.05}, "sites": [["K", "4g", 0, 0.1647, 0], ["Mg", "2c", 0, 0, 0.5], ["Zr", "4h", 0, 0.333, 0.5], ["Se", "4i", 0.2765, 0, 0.3022], ["Se", "8j", 0.2348, 0.1687, 0.6973]], "relaxed_in": "r²SCAN+rVV10", "starting_structure": "a calculated one from the Alexandria database"}, "ground_state": {"method": "r²SCAN+rVV10", "program": "dft", "energy_above_hull_meV_per_atom": 0, "band_gap_eV": 1.42, "magnetic_order": "none"}, "run_times": {"this_property": ["HSE06 single point with band energies, 2 runs (11 atoms): 25 s (18 k-points, bands at 5 k-points) and 41 s (48 k-points, bands at 4 k-points) on 16 vCPUs (Intel Xeon).", "r²SCAN+SOC single point with band energies (11 atoms, 3×3×3 k-mesh, with a search for the band edges over many further k-points): 6 s on 16 vCPUs (AMD EPYC).", "HSE06+SOC single point with band energies (11 atoms, 18 k-points, bands at 2 k-points): 71 s on 32 vCPUs (Intel Xeon).", "r²SCAN single point (11 atoms, 30 k-points): 18 s on 4 vCPUs (Intel Xeon).", "r²SCAN single point (11 atoms, 180 k-points): 7 s on 16 vCPUs (AMD EPYC).", "r²SCAN single point with band energies (11 atoms, 30 k-points, bands at 76 k-points): 14 s on 16 vCPUs (Intel Xeon).", "r²SCAN single point with band energies (11 atoms, 30 k-points, bands at 45 k-points): 29 s on 4 vCPUs (Intel Xeon).", "Together these used 66 vCPU-minutes."]}}